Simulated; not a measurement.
{"capacitor": "A film of polar (Pca2₁) Hf₀.₅Zr₀.₅O₂ (001), 12 cation planes thick, at the polar bulk's lattice, between Ni(001) electrodes", "model": "It's a periodic stack at 0 K, which starts as one domain with abrupt, coherent interfaces, though the search may move their outermost anions. One slab of the electrode joins the film's top to the next image's bottom, which shorts the capacitor. The cell's area is 52.8 Å², each plane has 4 of the film's cations, and the electrodes are strained onto it. The alloy is one ordered arrangement, with the same composition in every layer, so its gap can differ from a random alloy's. Unless a change is named, the film starts stoichiometric, with each face ending in half of a plane of O, one for each outermost cation. Polarisation is counted from the cubic fluorite's, with every O kept between its two planes of cations.", "method": "Plane-wave PAW DFT in VASP 6.6.1 at 520 eV, with 4 irreducible k-points, Gaussian smearing of 0.15 eV and collinear spin. For each face the learned potential PET-MAD proposed structures, from a basin-hopping search of the registry and the outermost atoms' places, at one orientation of the electrode. Where it found several low ones, they were ranked by three DFT steps each, in a film of 6 cation planes whose middle was held as in the bulk. The whole stack's atoms and its third cell vector were then relaxed in r²SCAN+rVV10, with PET-MAD proposing the steps. Every other method is a single point on that structure. A barrier is the distance from the Fermi level to the film's band edge, extrapolated to its outermost cations along the straight line of the electrostatic potential at its middle's atoms, whose slope is the field. In a polar (001) fluorite that line is fitted with a tail from each face, which falls to 31% a plane, so its field is the one that the middle would have without the faces' distortions. r²SCAN+rVV10's edges are those of a crystal that repeats the film's middle, on a Γ-centred mesh and without spin–orbit coupling. Each other method's edges are those, moved by its difference from r²SCAN+rVV10 in the bulk. r²SCAN+rVV10, PBEsol, LDA and RPBE, whose gaps are too small, are each self-consistent in the whole stack. The values with HSE06's edges keep r²SCAN+rVV10's potential and Fermi level in the stack. The polarisation is the Berry phase of the crystal that repeats the middle, and the displacement field adds the electrons' response to the film's field, by PBEsol's optical permittivity. A layer's offset is null where it lacks a fifth or more of the bulk's anions. A contact is a pair within 1.2 times the sum of its covalent radii, and isn't a bond where anions lie between two metals.", "known_errors": "These ideal interfaces miss our marks against measured ones, which are rough, oxidised and full of defects. Our 52 barriers with HSE06's edges are a mean of 0.6 eV (28%) off, counting three that we couldn't calculate as wholly wrong, and their changes between electrodes 0.47 eV (94%), with 71% of signs right. In GaN the Fermi level always came out too near the valence band, by up to 1.2 eV. In our own tests, HSE06 in the whole stack differed from its edges alone by a mean of 0.15 eV, and by up to 0.7 (25%). An electrode twice as thick moved two stacks' barriers by up to 0.07 eV (3%), and Quantum ESPRESSO matched VASP's PBEsol barriers to a mean of 0.01 eV (under 1%). The barriers' changes on switching also miss our mark. Eight are a mean of 0.7 eV (130%) from measured ones, which is worse than guessing no change. SrRuO₃'s screening length on BaTiO₃ is 2.1 and 3.4 times two measured ones. An electrode twice as thick moved two stacks' changes by 0.05 eV (14 and 10%). Faces of nearly the same energy can have very different barriers, and the search can miss a lower one. Between HfO₂, Hf₀.₅Zr₀.₅O₂ and ZrO₂ on one electrode, beyond the usual shift between those films, 30% of the barriers differed by over 0.25 eV (14% of their mean), and the worst by 2.5 eV, which can reverse the change on switching. So such a difference may come from the face that was found, and not from the film or electrode.", "numerical_checks": "The relaxation took 5 DFT points, and left a largest force of 0.015 eV/Å. With the faces' tails fitted, r²SCAN+rVV10's voltage across the film, as the top's barrier less the bottom's, is 0.46 V, where a plain line gives 0.34. A finer k-mesh moves PBEsol's barriers by up to 0.003 eV (0.1% of its gap), and the voltage across the film from 0.437 to 0.435 V (by 1%).", "the_film's_bulk": {"lattice": "stress-free", "atoms_in_its_cell": 12, "that_cell's_r²SCAN+rVV10_edges_A": [5.245, 5.035, 5.057], "angles_deg": [90.0, 90.0, 90.0], "gaps_eV": {"r²SCAN+rVV10": 4.59, "PBEsol": 4.03, "LDA": 3.97, "RPBE": 4.14, "TASK": 5.33, "HSE06": 5.75}, "the_polar_phase's_r²SCAN+rVV10_polarisation_across_the_film_uC_per_cm2": 54.7, "its_PBEsol_optical_permittivity": 5.22}, "the_electrodes": {"crystal": "fcc Ni", "face": "Ni(001)", "r²SCAN+rVV10_bulk_a_b_c_A": [3.469, 3.469, 3.469], "principal_strains_to_fit_the_film_percent": [0.8, -3.2], "atomic_planes": 6, "atoms_in_its_first_plane": {"Ni": 9}}, "on_switching": {"about": "The downward state is the upward one inverted. Each polarity has its own lowest interfaces, so these include any change in their bonding or registry, which a real electrode may not follow. The effective screening length is ε₀ times the barrier's change over the displacement field's, and is negative where that bonding outweighs the imperfect screening.", "either_electrode": {"electron_barrier_with_the_polarisation_pointing_away_less_towards_it_eV": {"r²SCAN+rVV10": -0.46, "PBEsol": -0.44, "LDA": -0.43, "RPBE": -0.45, "the_methods_agree_in_sign": "yes", "PBEsol_on_a_finer_k-mesh": -0.43}, "r²SCAN+rVV10_effective_screening_length_A": -0.035}}, "polarised_upwards": {"outcome": "It stays polar, with 105% of the bulk's polarisation across its middle.", "between_the_outermost_cation_planes_A": 27.64, "barriers_at_the_bottom_and_top_eV": {"HSE06's edges on r²SCAN+rVV10's line-up": {"for_electrons": [2.36, 2.82], "for_holes": [3.4, 2.94]}, "r²SCAN+rVV10": {"for_electrons": [1.93, 2.39], "for_holes": [2.66, 2.2]}, "PBEsol": {"for_electrons": [1.72, 2.16], "for_holes": [2.3, 1.87]}, "LDA": {"for_electrons": [1.69, 2.12], "for_holes": [2.29, 1.86]}, "RPBE": {"for_electrons": [1.76, 2.22], "for_holes": [2.38, 1.93]}, "PBEsol_on_a_finer_k-mesh": {"for_electrons": [1.72, 2.16], "for_holes": [2.3, 1.87]}}, "upward_field_in_the_film_MV_per_cm": {"r²SCAN+rVV10": 1.7, "PBEsol": 1.6, "LDA": 1.5, "RPBE": 1.6}, "r²SCAN+rVV10_in_the_middle": {"upward_polarisation_of_its_structure_at_no_field_uC_per_cm2": 57.5, "upward_displacement_field_uC_per_cm2": 58.3, "strain_across_the_film_percent": -0.1}, "r²SCAN+rVV10_cation_planes_from_the_bottom": {"height_A": [0.0, 2.51, 5.04, 7.57, 10.1, 12.62, 15.15, 17.68, 20.2, 22.72, 25.23, 27.64], "cations'_offset_above_their_layer's_anions_A": [null, 0.3, 0.3, 0.3, 0.3, 0.3, 0.3, 0.3, 0.31, 0.31, 0.33, null], "that_offset_in_the_bulk_A": [0.29, 0.29, 0.29, 0.29, 0.29, 0.29, 0.29, 0.29, 0.29, 0.29, 0.29, 0.29], "states_at_the_Fermi_level_per_eV_and_cation": [0.038, 0.0022, 0.00014, 1.1e-05, 8.4e-07, 1e-07, 1.9e-07, 1.7e-06, 2.6e-05, 0.00036, 0.0042, 0.07], "cations'_mean_Bader_charge_e": [2.58, 2.67, 2.67, 2.67, 2.67, 2.67, 2.67, 2.67, 2.67, 2.67, 2.67, 2.42]}, "r²SCAN+rVV10_interfaces": {"bottom": {"outermost_cations_to_the_electrode's_first_plane_A": 2.76, "that_plane's_buckling_A": 0.34, "outermost_non-metals'_heights_beyond_those_cations_A": {"O": [1.24, 1.24, 1.25, 1.27]}, "contacts_from_the_film_to_the_electrode": [{"pair": "O–Ni", "per_nm2": 15.1, "shortest_and_mean_A": [1.87, 1.96]}, {"pair": "Hf–Ni", "per_nm2": 9.5, "shortest_and_mean_A": [2.75, 3.15]}, {"pair": "Zr–Ni", "per_nm2": 13.3, "shortest_and_mean_A": [2.86, 3.27]}], "Bader_charge_of_the_electrode's_nearer_half_e_per_nm2": 2.18, "outermost_non-metals'_mean_Bader_charges_e": {"O": -1.23}, "mean_moment_in_the_electrode's_first_plane_muB": 0.79, "search": "PET-MAD relaxed 192 structures, and DFT tried 4. In J/m² over the chosen one they had 0.07, 0.00, 0.04, 0.04 in r²SCAN+rVV10, roughly, and -0.00, 0.00, 0.02, 0.04 on PET-MAD."}, "top": {"outermost_cations_to_the_electrode's_first_plane_A": 2.29, "that_plane's_buckling_A": 0.47, "outermost_non-metals'_heights_beyond_those_cations_A": {"O": [0.17, 0.29, 0.34, 0.58]}, "contacts_from_the_film_to_the_electrode": [{"pair": "O–Ni", "per_nm2": 9.5, "shortest_and_mean_A": [1.97, 2.02]}, {"pair": "Hf–Ni", "per_nm2": 13.3, "shortest_and_mean_A": [2.55, 2.86]}, {"pair": "Zr–Ni", "per_nm2": 20.8, "shortest_and_mean_A": [2.57, 3.14]}], "Bader_charge_of_the_electrode's_nearer_half_e_per_nm2": -1.17, "outermost_non-metals'_mean_Bader_charges_e": {"O": -1.26}, "mean_moment_in_the_electrode's_first_plane_muB": 0.64, "search": "PET-MAD relaxed 192 structures, and DFT tried 4. In J/m² over the chosen one they had 0.00, 0.01, 0.01, 0.33 in r²SCAN+rVV10, roughly, and 0.00, 0.01, 0.02, 0.23 on PET-MAD."}}, "r²SCAN+rVV10_structure": {"formula": "O96Zr24Hf24Ni54", "cell_A": [[5.247, 5.035, 0.0], [-5.244, 5.035, 0.0], [-1.268, 3.335, 41.517]], "only_these_atoms_are_printed": "those from 0.7 Å inside the outermost cations' planes to 3.7 Å outside", "atoms_x_y_z_A": "Ni -0.24 1.25 -2.88; Ni 1.52 6.29 -2.84; Ni -2.01 6.29 -2.83; Ni -1.98 2.82 -2.78; Ni 3.25 4.72 -2.77; Ni 1.49 2.83 -2.77; Ni -3.73 4.71 -2.74; Ni -0.25 4.64 -2.68; Ni -0.25 7.88 -2.54; O 1.08 3.90 -1.27; O -1.51 3.85 -1.25; O 1.03 8.72 -1.24; O 3.76 3.77 -1.24; Zr -2.75 2.66 -0.03; Zr 2.46 2.67 -0.03; Hf -0.14 9.92 0.00; Hf -0.15 4.89 0.06; O 3.37 5.95 0.62; O -1.88 5.98 0.64; O 0.72 1.60 0.65; O 0.75 6.62 0.68; Hf 0.18 2.60 27.58; Hf 0.20 7.53 27.66; Zr -2.52 5.11 27.67; Zr 2.85 4.98 27.67; O -3.09 7.08 27.82; O -0.46 0.75 27.93; O 2.07 6.80 27.98; O -0.59 5.72 28.22; Ni 1.94 2.77 29.69; Ni 0.30 4.56 29.72; Ni 0.09 1.03 29.82; Ni 1.98 6.38 29.90; Ni -1.42 6.33 29.96; Ni -1.48 2.96 29.99; Ni -3.23 4.58 30.08; Ni 3.62 4.47 30.08; Ni 0.24 8.08 30.15"}}, "run_times": ["r²SCAN+rVV10 relaxation of the film's bulk crystal in VASP (12 atoms): 974 s on 32 vCPUs (AMD EPYC).", "r²SCAN+rVV10, PBEsol, LDA, RPBE, TASK band edges of the film's bulk crystal in VASP (12 atoms): 110 s on 32 vCPUs (AMD EPYC).", "HSE06 band edges of the film's bulk crystal in VASP (12 atoms): 2,856 s on 32 vCPUs (AMD EPYC).", "r²SCAN+rVV10 Berry phases and PBEsol optical permittivity of the film's bulk crystal in VASP (12 atoms): 1,084 s on 32 vCPUs (AMD EPYC).", "r²SCAN+rVV10 relaxation of an electrode's bulk crystal in VASP (4 atoms): 412 s on 16 vCPUs (AMD EPYC).", "search for an interface's structure with the learned potential PET-MAD, 2 runs (102 atoms): 601 to 610 s each on 32 vCPUs (AMD EPYC).", "first relaxation of a capacitor with the learned potential PET-MAD, 8 runs (126 to 198 atoms): 13 to 33 s each on 8 vCPUs (AMD EPYC, Intel Xeon).", "r²SCAN+rVV10 relaxation of a capacitor in VASP, with steps from PET-MAD, 10 runs (126 to 198 atoms): 5,775 to 20,274 s each on 32 vCPUs (AMD EPYC, Intel Xeon).", "r²SCAN+rVV10 single point of a capacitor in VASP, with Bader charges by critic2 (198 atoms): 14,275 s on 32 vCPUs (AMD EPYC).", "PBEsol, LDA, RPBE single points of a capacitor in VASP (198 atoms): 19,730 s on 32 vCPUs (AMD EPYC).", "single points of a capacitor in VASP, with no result as it passed its time limit: 28,804 s on 32 vCPUs (AMD EPYC).", "PBEsol single point of a capacitor in VASP (198 atoms): 7,628 s on 60 vCPUs (AMD EPYC).", "single points of a capacitor in VASP, with no result: 11,655 s on 32 vCPUs (Intel Xeon).", "r²SCAN+rVV10 band edges and Berry phase of a crystal that repeats the film's middle in VASP (12 atoms): 139 s on 32 vCPUs (AMD EPYC)."]}